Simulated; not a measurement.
{"formula": "Sr2MnTaO6", "space_group": "C2/m", "property": "electric field gradients and quadrupole couplings", "method": {"name": "r²SCAN+U (U = 1.7 eV on Mn)", "program": "dft", "known_error": "In our tests on 74 crystals, none a known magnet or with a U, 83 quadrupole couplings lay typically 10% from the measured ones, but small ones can be far off, and in four salts with nearly degenerate d orbitals Fe's Mössbauer splittings were mostly 1.6 to 3 times too large."}, "notes": ["The gradients are for atoms at rest. Vzz is the tensor's principal value of largest size. A coupling is the size of eQVzz/h, for the isotope's tabulated quadrupole moment Q (Stone, IAEA, INDC(NDS)-0833, 2021). A site's number counts its element's sites in the structure's order.", "Spin–orbit coupling is left out, which can move the gradients at and beside Ta. In our tests it moved some heavy elements' by next to nothing, and Bi's in Bi₂Se₃ by over half.", "The gradients are those of the magnetic state, whose order, uneven filling of the orbitals or slight distortion can give a site a gradient or an asymmetry that the structure's symmetry forbids. Where it makes a site's atoms differ, the largest is given. An NQR line leaves out the hyperfine field of that order, which would split it.", "The remaining notes are on the crystal's structure and ground state.", "In our tests on oxides, the gap in r²SCAN with a U missed measured ones by 0.5 eV on average, and was about as often too wide as too narrow.", "r²SCAN+U can choose the wrong magnetic order, or give one to a crystal that really has none."], "caution": "Some of these results are doubtful; see the notes after them.", "values": {"sites": {"Sr1": {"Vzz_1e21_V_per_m2": -2.15, "asymmetry": 0.98, "isotope": "87Sr", "quadrupole_coupling_size_MHz": 15.8, "highest_NQR_line_MHz": 2.42}, "Sr2": {"Vzz_1e21_V_per_m2": -3.31, "asymmetry": 0.12, "isotope": "87Sr", "quadrupole_coupling_size_MHz": 24.4, "highest_NQR_line_MHz": 4.07}, "Mn1": {"Vzz_1e21_V_per_m2": -4.57, "asymmetry": 0.05, "Vzz_axis": "at 90° to its shortest bond (to O)", "isotope": "55Mn", "quadrupole_coupling_size_MHz": 36.5, "highest_NQR_line_MHz": 10.9}, "Mn2": {"Vzz_1e21_V_per_m2": 6.37, "asymmetry": 0.03, "Vzz_axis": "towards a neighbouring O", "isotope": "55Mn", "quadrupole_coupling_size_MHz": 50.8, "highest_NQR_line_MHz": 15.2}, "Ta": {"Vzz_1e21_V_per_m2": -2.75, "asymmetry": 0.2, "isotope": "181Ta", "quadrupole_coupling_size_MHz": 211, "highest_NQR_line_MHz": 44.9}, "O1": {"Vzz_1e21_V_per_m2": 0.87, "asymmetry": 0.53, "isotope": "17O", "quadrupole_coupling_size_MHz": 0.537, "highest_NQR_line_MHz": 0.153}, "O2": {"Vzz_1e21_V_per_m2": 5.88, "asymmetry": 0.28, "isotope": "17O", "quadrupole_coupling_size_MHz": 3.64, "highest_NQR_line_MHz": 1.08}, "O3": {"Vzz_1e21_V_per_m2": 4.57, "asymmetry": 0.07, "isotope": "17O", "quadrupole_coupling_size_MHz": 2.83, "highest_NQR_line_MHz": 0.847}, "O4": {"Vzz_1e21_V_per_m2": 2.49, "asymmetry": 0.08, "isotope": "17O", "quadrupole_coupling_size_MHz": 1.54, "highest_NQR_line_MHz": 0.461}}}, "structure": {"cell": {"a": 9.771, "b": 5.587, "c": 9.737, "beta": 109.57}, "sites": [["Sr", "4i", 0.1171, 0, 0.3703], ["Sr", "4i", 0.3656, 0, 0.1171], ["Mn", "2a", 0, 0, 0], ["Mn", "2d", 0, 0.5, 0.5], ["Ta", "4i", 0.2579, 0, 0.7452], ["O", "4i", 0.124, 0, 0.8518], ["O", "4i", 0.4175, 0, 0.6521], ["O", "8j", 0.1255, 0.2456, 0.1173], ["O", "8j", 0.1509, 0.2442, 0.6101]], "relaxed_in": "r²SCAN+U (U = 1.7 eV on Mn)", "starting_structure": "a calculated one from the Materials Project"}, "ground_state": {"method": "r²SCAN+U", "program": "dft", "energy_above_hull_meV_per_atom": 0, "magnetic_order": "antiferromagnetic"}, "notes_on_the_results": {"notes": ["By Löwdin's projections, Mn1's d orbitals hold 5.02 electrons, and dxy + dx²−y² − (dxz + dyz)/2 − dz² is −0.43, with z along the axis of Vzz; Mn2's d orbitals hold 5.00 electrons, and dxy + dx²−y² − (dxz + dyz)/2 − dz² is +0.44, with z along the axis of Vzz. These counts move charge from anions to cations, so they compare only between sites with like neighbours, and to about 0.03 electron. A positive imbalance makes Vzz more positive, but uneven p orbitals, which aren't counted, often outweigh it.", "Where the asymmetry is near 1, Vzz's sign and axis say little.", "The remaining notes are on the crystal's structure and ground state.", "The electrons with a U may settle in several states, and this is the lowest that a search found in this cell."]}, "run_times": {"this_property": ["r²SCAN+U single point with electric field gradients (40 atoms, 96 k-points, spin-polarised): 1.9 min on 16 vCPUs (AMD EPYC).", "r²SCAN+U single point (40 atoms, 96 k-points, spin-polarised): 3.2 min on 16 vCPUs (AMD EPYC).", "Together these used 82 vCPU-minutes."]}}